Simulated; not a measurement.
{"formula": "Se", "space_group": "Cc", "property": "relaxed structure and formation energy", "method": {"name": "r²SCAN+rVV10", "program": "dft", "known_error": "On crystals of molecules or chains in our tests, it missed measured formation enthalpies by 0.07 eV per atom and volumes by 3% on average. Its competing phases and elements may have used any of our builds. Put on one zero, their energies agreed within 0.13 meV per atom in nine of ten, but about one magnetic run in fifty ended in another state."}, "notes": ["The hull is built from a list of measured and predicted phases of these elements, in the same method. Most of those were relaxed by a learned potential and then loosely by DFT, which in a few left the potential's cell as it was.", "A label such as Se1 counts that element's sites, in the structure's order.", "The formation energy is relative to trigonal Se."], "caution": "Some of these results are doubtful; see the notes after them.", "structure": {"cell": {"a": 11.924, "b": 7.028, "c": 8.568, "beta": 125.31}, "sites": [["Se", "4a", 0, 0.0793, 0], ["Se", "4a", 0.1255, 0.4354, 0.6866], ["Se", "4a", 0.142, 0.1721, 0.4908], ["Se", "4a", 0.329, 0.3931, 0.9789], ["Se", "4a", 0.3531, 0.0551, 0.6852]], "relaxed_in": "r²SCAN+rVV10", "before_relaxation": {"source": "a calculated one from the Alexandria database", "space_group": "Cc", "cell": {"a": 12.254, "b": 7.572, "c": 9.595, "beta": 129.2}, "sites": [["Se", "4a", 0, 0.0607, 0], ["Se", "4a", 0.1151, 0.4281, 0.6371], ["Se", "4a", 0.1412, 0.1682, 0.4859], ["Se", "4a", 0.3127, 0.3936, 0.9372], ["Se", "4a", 0.3627, 0.0624, 0.6754]]}}, "values": {"formation_energy_eV_per_atom": 0.138, "energy_above_hull_meV_per_atom": 138, "cohesive_energy_eV_per_atom": 2.56, "band_gap_eV": 0.91, "gap_is_direct": false, "least_direct_gap_eV": 0.98, "density_g_per_cm3": 4.48, "volume_Å3_per_atom": 29.3, "magnetic_order": "none", "dimensions_of_bonding": 1, "is_polar": true, "nearest_neighbours_Å": {"Se–Se": 2.22}, "neighbours": {"Se1": "2 Se at 2.34 and 2.48 Å (100° apart)", "Se2": "2 Se at 2.29 and 2.58 Å (101° apart)", "Se3": "3 Se (1 at 2.22, 1 at 2.48 and 1 at 2.58 Å)", "Se4": "2 Se at 2.29 and 2.34 Å (110° apart)", "Se5": "1 Se at 2.22 Å"}}, "measured": ["Measured on Se (P3121): band gap 1.81 eV.", "Measured on Se (P3121): band gap 1.74 eV.", "Measured on Se (phase not stated): band gap 1.86 eV (single crystal, indirect).", "Measured on Se (P3121): cohesive energy 227.2 kJ/mol (sublimation enthalpy at 298 K).", "Measured on Se (P3121): cohesive energy 54.3 kcal/mol.", "Measured on Se (P3121): cohesive energy 56.7 kcal/mol, or 2.46 eV per atom.", "Measured on Se (hexagonal-rhombohedral, gray, P3121): density 4.8 g/cm³.", "Measured on Se (phase not stated): density 4.79 g/cm³ (given as specific gravity).", "Measured on Se (phase not stated): density 4.8 g/cm³ (given as specific gravity).", "Measured on Se (amorphous, vitreous): formation enthalpy 5 kJ/mol (298 K).", "Measured on Se (amorphous): formation enthalpy 1.2 kcal/mol (298 K, glassy).", "Measured on Se (amorphous, vitreous): formation enthalpy 5 kJ/mol (298 K, relative to gray Se).", "Measured on Se (P3221): smallest direct gap 1.95 eV (at an unstated temperature).", "Measured on Se (P21/c): volume 28.47 Å³/atom (173 K, diffraction).", "Measured on Se (P21/c): volume 30.13 Å³/atom (diffraction)."], "notes_on_the_results": {"notes": ["DFT reaches this structure both by itself and after a learned potential has taken the relaxation's first steps. No distortion of lower symmetry was looked for, except any that an order of spins or orbitals brings, so the crystal may be unstable against one.", "The strongest bonds, judged by their lengths, form chains, and the shortest contact between those is Se–Se at 3.35 Å.", "Another structure of this formula, a measured one (COD 9008579) in space group P3_221, lies 138 meV per atom below the crystal. That structure has a formation energy of 0.000 eV per atom and 26.8 Å³ per atom, and is listed with 3 atoms in its primitive cell. On its own mesh of k-points, that structure's gap is 1.1 eV in r²SCAN+rVV10.", "No moments survive from a start with parallel spins.", "The band gap is indirect, from a point near k = (1, 0.07, 0) to a point near k = (0, 0.28, 0). The least direct gap lies at a point near k = (0, 0.25, 0). Here k is in the reciprocal axes of the conventional cell.", "At its size, the gap in r²SCAN+rVV10 is typically 20 to 40% too narrow, by our tests, and can be under half the real one."]}, "run_times": {"relaxation_and_ground_state": ["The learned potential PET-MAD, first guess at the structure, which DFT may not use (10 atoms): 10 s on 4 vCPUs (Intel Xeon).", "r²SCAN+rVV10 single point, 2 runs (10 atoms, 36 k-points, spin-polarised): 25 to 28 s each on 4 vCPUs (Intel Xeon).", "r²SCAN+rVV10 relaxation, 3 runs (10 atoms): from 6 s (144 k-points, 2 steps) to 37 s (64 k-points, 8 steps) on 16 vCPUs, summing to 62 s.", "r²SCAN+rVV10 relaxation, 2 runs (10 atoms): 18 s (24 k-points, 6 steps) and 38 s (18 k-points, 9 steps) on 4 vCPUs (Intel Xeon).", "r²SCAN+rVV10 single point with band energies, 2 runs (10 atoms, 84 k-points): 8 s (bands at 29 k-points) and 26 s (bands at 133 k-points) on 16 vCPUs (Intel Xeon).", "r²SCAN+rVV10 single point with band energies (10 atoms, 84 k-points, bands at 15 k-points): 49 s on 4 vCPUs (Intel Xeon).", "Together these used 37 vCPU-minutes."]}}